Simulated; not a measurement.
{"formula": "CsRbMnBr4", "space_group": "P2_1/m", "property": "band gap", "method": {"name": "HSE06, without phonons or spin–orbit coupling", "program": "dft"}, "notes": ["Excitations within a partly filled d shell can absorb light far below this gap.", "The remaining notes are on the crystal's structure and ground state.", "r²SCAN+U+rVV10 can choose the wrong magnetic order, or give one to a crystal that really has none."], "structure": {"cell": {"a": 6.977, "b": 7.578, "c": 10.365, "beta": 111.75}, "sites": [["Cs", "2e", 0.1733, 0.25, 0.4056], ["Rb", "2e", 0.3083, 0.25, 0.9701], ["Mn", "2e", 0.6815, 0.25, 0.7824], ["Br", "2e", 0.8621, 0.25, 0.0428], ["Br", "2e", 0.9137, 0.25, 0.6505], ["Br", "4f", 0.5509, 0.4883, 0.2757]], "relaxed_in": "r²SCAN+U+rVV10 (U = 1.7 eV on Mn)", "starting_structure": "a calculated one from the Alexandria database"}, "values": {"band_gap_eV": 4.68, "gap_type": "direct", "valence_top_at": "Γ", "conduction_bottom_at": "Γ", "least_direct_gap_eV": 4.68, "sizes_of_the_largest_moments_within_atomic_spheres_μB": {"Mn": 4.38}}, "ground_state": {"method": "r²SCAN+U+rVV10", "program": "dft", "energy_above_hull_meV_per_atom": 28, "band_gap_eV": 4.07, "magnetic_order": "antiferromagnetic"}, "notes_on_the_results": {"on_the_method": {"known_error": "We have no test on such salts of divalent manganese, and in our tests on ten ionic halides without moments, to which it gave 4 to 6 eV, HSE06 was 1.1 to 2.6 eV narrower than the measured band gap."}}, "run_times": {"this_property": ["HSE06 single point with band energies (14 atoms, 12 k-points, bands at 7 k-points, spin-polarised): 40 s on 16 vCPUs (AMD EPYC)."]}}